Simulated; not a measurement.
{"formula": "CsCaInO3", "space_group": "Cmcm", "property": "Bader charges", "method": {"name": "r²SCAN, with Bader's analysis of the density", "program": "our DFT code", "known_error": "In our tests on over 100 crystals, our DFT code's and VASP's mean charges of an element differed by 0.01 e in the median, and by about 0.3 e at most, in perchlorates, where our DFT code's match a calculation with all the electrons."}, "notes": ["A Bader charge is not an oxidation state: in a salt it's usually smaller, and in an alloy it also counts how the atoms share the space.", "Our own script averages the atoms' charges, and gives any maximum of the density on a bond between two like atoms of a non-metal or metalloid to those atoms.", "The remaining notes are on the crystal's structure and ground state.", "The gap in r²SCAN is typically 20 to 30% too narrow, by our tests."], "values": {"mean_charges_e": {"Cs": 0.79, "Ca": 1.56, "In": 1.82, "O": -1.39}, "mean_basin_volumes_Å3": {"Cs": 31.4, "Ca": 12.3, "In": 13.3, "O": 16.2}}, "structure": {"cell": {"a": 6.051, "b": 11.569, "c": 6.027}, "sites": [["Cs", "4c", 0, 0.2468, 0.25], ["Ca", "4c", 0, 0.9266, 0.25], ["In", "4c", 0, 0.5606, 0.25], ["O", "4c", 0, 0.737, 0.25], ["O", "8e", 0.2635, 0, 0]], "relaxed_in": "r²SCAN", "starting_structure": "a calculated one from the Alexandria database"}, "ground_state": {"method": "r²SCAN", "program": "our DFT code", "energy_above_hull_meV_per_atom": 2, "magnetic_order": "none"}, "run_times": {"this_property": ["Our DFT code, r²SCAN single point with Bader charges (12 atoms, 200 k-points): 25 s on 4 vCPUs (Intel Xeon)."]}}